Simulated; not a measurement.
{"reaction": "GaCl2(StBu) → GaCl2(SH) + Me2C=CH2", "what": "Loss of an alkene from StBu in (tert-butanethiolato)dichlorogallium, in the gas", "ligands": {"StBu": "tert-butanethiolato", "SH": "sulfanyl"}, "about": "Each species is calculated as one uncharged molecule in vacuum, in its lowest form found, whatever its form in a real solid, liquid or vapour. Molecules are chosen to fill series, and some have never been made.", "series": ["Loss of an alkene from StBu in MCl2(StBu), in the gas", "Loss of an alkene from X in GaCl2X, in the gas"], "method": {"program": "The DFT code, in Gaussian basis sets, with all electrons and scalar relativity (X2C).", "structures": "Shapes, conformers and spins were searched with the learned potential OrbMol-v2. The lowest few of each spin were then relaxed in PBE0-D3(BJ), which also gave the harmonic vibrations. That used x2c-TZVPPall on C and H, and the energies' basis on other atoms.", "energies": "Single points on those structures, each with a search for lower electronic states, in x2c-TZVPPall (quadruple zeta from K on) with added diffuse functions, and with no counterpoise correction. Open shells are unrestricted, and so is a singlet where that lowers it. Each species has the spin that is lowest in ωB97M-V, which is the main method. ωB97M(2) is a double hybrid.", "CCSD(T)": "On restricted Hartree–Fock orbitals, in x2c-TZVPPall, plus MP2's change on going to x2c-QZVPPall with added diffuse functions. Hf to Hg instead have cc-pwCVTZ-PP and cc-pwCVQZ-PP, with core potentials. The valence is correlated, with any shells just under it, and the rest is frozen. It isn't extrapolated to a complete basis.", "thermal_terms": "An ideal gas at 1 bar, of rigid rotors with PBE0-D3(BJ)'s unscaled harmonic vibrations. The entropy of modes under about 100 cm⁻¹ is damped by Grimme's formula. Only one conformer counts, so entropies and free energies of floppy molecules are rough. All the methods share these terms, and the spin–orbit shift.", "charges_and_bond_orders": "Intrinsic charges and spin populations come from the DFT code's own form of intrinsic atomic orbitals, and bond orders are Wiberg–Mayer indices in similar orbitals.", "spin_orbit_coupling": "Only degenerate radicals' first-order lowering is counted, from their PBE0 orbitals, or for a free atom from the DFT code's built-in PBE atom."}, "check_against_measurements": "This kind of step is unchecked, as the check had no such case. On 16 measured enthalpies of reductive elimination (of H2, CH4, SiH4 or a halogen, mostly from groups 13 and 14), ωB97M-V is off by a mean of 11 kJ/mol (3.7%), and passes the marks that were set beforehand.", "check_of_the_search": "Of 139 random reactions that were searched again, with 2.5 times the effort and other random starts, 0 of 263 species and 2 of 32 saddles came out over 4 kJ/mol lower. The largest fall in a barrier was 41 kJ/mol (13%). The reaction enthalpies moved by a mean of 0.1 kJ/mol (0.04%). That leaves out 1 whose repeat hadn't ended.", "products_less_reactants": {"enthalpy_at_298_K_kJ_per_mol": {"ωB97M-V": 75.9, "PBE0-D3(BJ)": 85.0, "r²SCAN-D4": 77.3, "ωB97M(2)": 80.1, "CCSD(T)": 77.6}, "agreement": "The 5 values agree on its sign. They span 9 kJ/mol, or 12% of ωB97M-V's.", "its_parts_kJ_per_mol": {"ωB97M-V electronic energy": 91.1, "spin–orbit shift": 0.0, "PBE0-D3(BJ) zero-point energy": -17.1, "heating to 298 K": 1.8}, "PBE0-D3(BJ)_entropy_at_298_K_J_per_mol_K": 190, "ωB97M-V_Gibbs_energy_at_1_bar_kJ_per_mol": {"298 K": 19, "500 K": -21, "700 K": -61}, "D3(BJ)_dispersion's_part_of_PBE0's_value_kJ_per_mol": 18.8}, "barrier": {"path": "One step, in the reactant's spin, in which a hydrogen moves from the alkyl group's second carbon to the ligand's donor atom, whose bond to that group breaks. No other mechanism was searched, and one may be faster.", "search": "It's the lowest found in 24 tries with the learned potential OrbMol-v2, refined in PBE0-D3(BJ). Only the potential's own saddle, which lies close by, was followed downhill to both sides.", "check_against_measurements": "This kind of step is unchecked, as the check had no such case. A check on 9 measured activation energies (of β-hydride elimination from alkyls of B, Al and Ga, and of the decay of SiH4, Si2H6 and GeH4) missed its marks, as only 5 gave a saddle in PBE0. With ωB97M-V added for such saddles, 9 of the same cases give one, and ωB97M-V is off by a mean of 10 kJ/mol (6.3%), and most on Si2H6, whose saddle lies under its products. Its changes between like molecules are 83% off, and too few are clear for a verdict.", "from_the_separate_reactants_to_the_saddle_without_tunnelling": {"enthalpy_at_298_K_kJ_per_mol": {"ωB97M-V": 198.5, "PBE0-D3(BJ)": 191.1, "r²SCAN-D4": 175.2, "ωB97M(2)": 208.3, "CCSD(T)": 213.8}, "agreement": "The 5 values agree on its sign. They span 39 kJ/mol, or 19% of ωB97M-V's.", "its_parts_kJ_per_mol": {"ωB97M-V electronic energy": 213.6, "spin–orbit shift": 0.0, "PBE0-D3(BJ) zero-point energy": -17.3, "heating to 298 K": 2.2}, "PBE0-D3(BJ)_entropy_at_298_K_J_per_mol_K": 28, "ωB97M-V_Gibbs_energy_at_1_bar_kJ_per_mol": {"298 K": 190, "500 K": 186, "700 K": 181}, "D3(BJ)_dispersion's_part_of_PBE0's_value_kJ_per_mol": 1.7}, "saddle_in_PBE0-D3(BJ)": {"imaginary_wavenumber_cm⁻¹": 728, "breaking": [{"bond": "C–H", "length_Å": 1.167, "order": 0.67}, {"bond": "S–C", "length_Å": 3.049, "order": 0.14}], "forming": [{"bond": "S–H", "length_Å": 2.152, "order": 0.14}], "moving_hydrogen's_intrinsic_charge_e": 0.27, "centre's_intrinsic_charge_e": 0.63, "atoms_Å": "Ga 0.000 0.000 0.000; Cl -0.249 1.951 0.838; Cl 0.882 -1.295 1.530; C 0.922 -3.432 -3.380; C 1.054 -3.374 -1.919; C 2.322 -2.962 -1.316; C -0.031 -3.792 -1.101; S -0.455 -0.725 -1.916; H 1.315 -4.416 -3.680; H 1.513 -2.668 -3.879; H -0.119 -3.385 -3.696; H 2.903 -2.306 -1.959; H 2.892 -3.891 -1.159; H 2.168 -2.524 -0.327; H 0.197 -3.997 -0.060; H -0.752 -4.455 -1.571; H -0.517 -2.732 -1.141"}}, "rates": {"method": "Transition-state theory for this one path, with no tunnelling or recrossing. It's capped where the step or its reverse would outrun the collisions of hard spheres 5 Å across. It's the forward rate alone, in the high-pressure limit, so a small molecule at a reactor's pressure can be far slower, and a surface far faster. The rates aren't checked against measurements, and an error of 10 kJ/mol changes one 8-fold at 300 °C. The methods share their entropies, whose error can be tenfold too, and isn't in the spread.", "200 °C": {"log10_of_the_rate_per_s": {"ωB97M-V": -7.6, "PBE0-D3(BJ)": -6.7, "r²SCAN-D4": -5.0, "ωB97M(2)": -8.6, "CCSD(T)": -9.2}, "spread_across_methods_in_powers_of_ten": 4.3, "in_ωB97M-V": {"set_by": "the saddle", "ΔH_kJ_per_mol": 199, "log10_of_the_prefactor_of_exp(−ΔH/RT)_per_s": 14.4}}, "300 °C": {"log10_of_the_rate_per_s": {"ωB97M-V": -3.7, "PBE0-D3(BJ)": -3.0, "r²SCAN-D4": -1.6, "ωB97M(2)": -4.6, "CCSD(T)": -5.1}, "spread_across_methods_in_powers_of_ten": 3.5, "in_ωB97M-V": {"set_by": "the saddle", "ΔH_kJ_per_mol": 199, "log10_of_the_prefactor_of_exp(−ΔH/RT)_per_s": 14.4}}, "400 °C": {"log10_of_the_rate_per_s": {"ωB97M-V": -1.0, "PBE0-D3(BJ)": -0.4, "r²SCAN-D4": 0.8, "ωB97M(2)": -1.7, "CCSD(T)": -2.2}, "spread_across_methods_in_powers_of_ten": 3.0, "in_ωB97M-V": {"set_by": "the saddle", "ΔH_kJ_per_mol": 198, "log10_of_the_prefactor_of_exp(−ΔH/RT)_per_s": 14.4}}}, "species": [{"species": "GaCl2(StBu)", "name": "(tert-butanethiolato)dichlorogallium", "formula": "C4H9Cl2GaS", "spin": "singlet", "starts_relaxed": {"by the learned potential": 32, "by DFT, until clearly higher": 1}, "in_PBE0-D3(BJ)": {"bonds_to_the_centre": [{"ligand": "Cl", "count": 2, "distances_Å": {"Ga–Cl": 2.122}, "bond_order": 0.98, "relaxed_force_constant_N_per_m": 250, "ligand's_intrinsic_charge_e": -0.3}, {"ligand": "StBu", "count": 1, "distances_Å": {"Ga–S": 2.155}, "bond_order": 1.15, "relaxed_force_constant_N_per_m": 238, "ligand's_intrinsic_charge_e": -0.08}], "angles_degrees": {"Cl–Ga–Cl": [115], "Cl–Ga–S": [118, 127]}, "centre's_charge_e": {"intrinsic": 0.69, "Bader": 1.47}, "dipole_moment_D": 3.49, "highest_filled_level_eV": -7.62, "orbital_gap_eV": 6.18, "zero_point_energy_kJ_per_mol": 332.4, "entropy_at_298_K_J_per_mol_K": 448, "strongest_harmonic_infrared_bands_[cm⁻¹,km/mol]": [[438, 84], [484, 55], [1185, 72], [3047, 61], [3124, 41]], "atoms_Å": "Ga 0.000 0.000 0.000; Cl -0.629 2.015 0.213; Cl 0.538 -0.967 1.819; C 0.638 -3.090 -3.265; C 0.643 -2.583 -1.827; C 2.055 -2.599 -1.267; C -0.304 -3.409 -0.974; S 0.025 -0.836 -1.985; H 0.993 -4.123 -3.278; H 1.297 -2.494 -3.898; H -0.366 -3.067 -3.691; H 2.722 -1.981 -1.868; H 2.436 -3.624 -1.275; H 2.082 -2.244 -0.236; H 0.025 -4.452 -0.975; H -1.321 -3.371 -1.367; H -0.315 -3.065 0.061"}}, {"species": "GaCl2(SH)", "name": "dichloro(sulfanyl)gallium", "formula": "HCl2GaS", "spin": "singlet", "starts_relaxed": {"by the learned potential": 24, "by DFT, until clearly higher": 3}, "in_PBE0-D3(BJ)": {"bonds_to_the_centre": [{"ligand": "Cl", "count": 2, "distances_Å": {"Ga–Cl": 2.117}, "bond_order": 0.97, "relaxed_force_constant_N_per_m": 253, "ligand's_intrinsic_charge_e": -0.3}, {"ligand": "SH", "count": 1, "distances_Å": {"Ga–S": 2.164}, "bond_order": 1.11, "relaxed_force_constant_N_per_m": 239, "ligand's_intrinsic_charge_e": -0.14}], "angles_degrees": {"Cl–Ga–Cl": [118], "Cl–Ga–S": [120, 122]}, "centre's_charge_e": {"intrinsic": 0.74, "Bader": 1.5}, "dipole_moment_D": 1.45, "highest_filled_level_eV": -8.39, "orbital_gap_eV": 6.61, "zero_point_energy_kJ_per_mol": 32.0, "entropy_at_298_K_J_per_mol_K": 348, "strongest_harmonic_infrared_bands_[cm⁻¹,km/mol]": [[125, 8], [136, 8], [273, 11], [453, 158], [2704, 5]], "atoms_Å": "Ga 0.000 0.000 0.000; Cl -0.684 1.236 -1.577; Cl 1.973 -0.748 -0.104; S -1.267 -0.498 1.682; H -2.292 0.219 1.189"}}, {"species": "Me2C=CH2", "name": "isobutene", "formula": "C4H8", "smiles": "C=C(C)C", "spin": "singlet"}], "run_times": ["search over shapes, conformers and spins, with the learned potential OrbMol-v2, 3 runs (5 to 17 atoms): 18 to 73 s each on 4 vCPUs (Intel Xeon).", "PBE0-D3(BJ) relaxations and vibrations, in the DFT code (17 atoms): 174 s on 8 vCPUs (AMD EPYC).", "single points in four functionals, with PBE0's charges and bond orders, in the DFT code, 2 runs (17 atoms): 145 to 476 s each on 8 vCPUs (AMD EPYC).", "PBE0-D3(BJ) relaxations and vibrations, in the DFT code, 2 runs (5 to 12 atoms): 16 to 185 s each on 4 vCPUs (AMD EPYC).", "single points in four functionals, with PBE0's charges and bond orders, in the DFT code, 2 runs (5 to 12 atoms): 50 to 53 s each on 4 vCPUs (AMD EPYC).", "CCSD(T) in a triple-zeta basis, and MP2 in a quadruple-zeta one, in the DFT code, 2 runs (17 atoms): 388 to 461 s each on 16 vCPUs (AMD EPYC).", "CCSD(T) in a triple-zeta basis, and MP2 in a quadruple-zeta one, in the DFT code, 2 runs (5 to 12 atoms): 16 to 23 s each on 8 vCPUs (AMD EPYC).", "search for the saddle point, with the learned potential OrbMol-v2 (17 atoms): 382 s on 4 vCPUs (AMD EPYC).", "PBE0-D3(BJ) saddle search and vibrations, in the DFT code (17 atoms): 204 s on 8 vCPUs (AMD EPYC)."]}